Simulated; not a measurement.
{"reaction": "[TiF(H₂O)₅]³⁺ + F⁻ ⇌ [TiF₂(H₂O)₄]²⁺ + H₂O", "what": "Binding of F⁻, to give Ti(IV) with 2 × fluoride, at a net charge of +2", "ligand": {"name": "fluoride", "as_a_neutral_molecule": "HF", "SMILES_without_its_movable_protons,_and_with_its_donors_numbered": "[F-:1]"}, "about": "An equilibrium in water at 25 °C and infinite dilution, of the sort that decides what wet etches, cleans and polishes dissolve and keep in solution. A complex here has one central atom, and is given in its lowest form found, with whatever number of bound waters that has. Ions and ligands are crossed to fill series, so many of these species would really precipitate, polymerise or react further, or form too slowly to be seen, and none of that is considered.", "series": ["Binding of F⁻, to give M(IV) with 2 × fluoride, at a net charge of +2", "Binding of L, with a charge of −1, to give Ti(IV) with 2 × L, at a net charge of +2", "Binding of F⁻, to give Ti(IV) with n × fluoride, at a net charge of +4 − n"], "method": {"solvent": "There are two models of the water, both inside a continuum. The fuller one gives each solute 12 explicit outer waters, beyond any that are bound to its centre. The other has no outer waters. The continuum has no hydrogen bonds, and hydrates small or highly charged ions too weakly, so without outer waters a reaction that neutralises charge is often too favourable by many powers of ten.", "structures": "The learned potential OrbMol-v2, with a cheap continuum and corrections from DFT, searched the number of bound waters, the donors, the protons' places, the shape and the conformation. The lowest forms were then relaxed in B3LYP-D4 by PySCF, in C-PCM water with SMD's radii, with def2-SVP on H to F, def2-TZVP on heavier atoms (less the main groups' f functions), and diffuse functions on N, chalcogens and halogens. They were ranked by their free energy in ωB97M-V, the main method, less 8 kJ/mol for each bound water, which is our estimate of its gain from outer waters. The lowest was given outer waters, as were any close second and any likely form with one or two more bound waters, which may last only among outer ones. The lowest of those was then taken, by that method and the potential's vibrations, or by DFT's own where those were in doubt. It's used in every method. The model with no outer waters uses the form from which that cluster was begun, which needn't be its own lowest. Except under its clusters, a species is described below as it is with no outer waters.", "outer_waters": "The learned potential searched about 250 arrangements of the outer waters on that form, and B3LYP-D4 relaxed the whole of the likeliest cluster in which the solute keeps its protons and ligands. Its vibrations are from one-sided differences of DFT's forces, less the potential's estimate of their anharmonic error. A solute X has the chemical potential of X(H₂O)₁₂, less that of (H₂O)₁₂ at a twelfth of the liquid's concentration. One minimum so stands for the liquid's many arrangements. Bound waters may come off as it relaxes, which leaves more than 12 outer ones, and those further ones are subtracted at water's own chemical potential. The solute's conformation isn't searched again among the waters, so it may keep an inner hydrogen bond that they would really open. A free ligand, or an ion with only water's ligands, usually has the mean of two or three independent searches. Any CCSD(T) value with outer waters is ωB97M-V's, plus what CCSD(T) changes in the reaction without them, in which each proton is for this counted as H₃O⁺ less H₂O. There is none if a species has another form among the waters.", "free_energies": "All methods share the terms for nuclear motion: a rigid rotor with B3LYP-D4's unscaled harmonic vibrations, from differences of its forces, with Grimme's free-rotor entropy for modes under about 100 cm⁻¹. Small imaginary wavenumbers, which waters' nearly free turns often give, count as real. The terms include the spin's multiplicity and the symmetry number, which for a complex and its clusters is that of its donors on the nearest ideal polyhedron, halved if it's chiral and its ligand isn't. A linear complex has the whole molecule's, if that is larger. Other forms, conformers and orbital degeneracy aren't counted. Solutes are at 1 mol/L, and water is the pure liquid.", "stand_ins": "So it searched again, with a closed-shell element standing in for the centre, for the outer waters of [TiF(H₂O)₅]³⁺, and for the outer waters of [TiF₂(H₂O)₄]²⁺. DFT relaxed both results with the real element, and the second was taken if it was clearly lower or a new form.", "energies": "Final energies are single points by PySCF, in the def2-TZVPD basis with density fitting, in SMD's continuum of water at 25 °C, with SMD18's radii for Br and I and at least 2 Å for each metal. Elements past Kr have def2's scalar-relativistic core potentials, and there is no other relativity, no spin–orbit coupling and no counterpoise correction. The second continuum is C-PCM, with 1.2 times the van der Waals radii (1.32 Å for H, and at least 2.4 Å for metals) and no surface tensions. The values in a vacuum are on the same structures. There most ions with two or more negative charges don't bind their last electrons, which only the basis holds in. CCSD(T) is a composite estimate of its basis limit in a vacuum, with ωB97M-V's solvation energy added: Hartree–Fock in quadruple zeta, MP2's correlation extrapolated from triple and quadruple zeta (both by PySCF), and Psi4's DLPNO-CCSD(T) less its local MP2 in triple zeta, with its normal cut-offs, but for a tight one on pairs and looser ones on triples. The bases are jun-cc-pV(n+d)Z for H, B to F and Al to Cl, cc-pwCVnZ for the d block, and aug-cc-pwCVnZ less its highest diffuse shell for the heavier p block, with core potentials from Cu on. The d block's outer cores and the heavier p block's d shells are correlated, and other cores are frozen. On 14 small reactions of ours, the local approximation was 0.014 eV (0.6% of their mean size) from canonical CCSD(T) on average, and at most 0.04 eV (3%), and bound every complex a little too weakly. The local approximation can err more for a metal's oxo ions than for other species. On seven such reactions it was within 0.04 eV of canonical CCSD(T) for four, and off by 1.0, 2.2 and 2.3 powers of ten for the rest, the last being for HMnO₄'s pKa with no outer waters, which it puts at −2.0 against the canonical −4.3 (about 50% off).", "water": "With outer waters, a water molecule's chemical potential is the step from (H₂O)₁₂ to (H₂O)₁₃, by the means of about 16 searches of each. Without them, it's that of one molecule in the continuum, at 55.34 mol/L.", "properties": "Charges, spins and Wiberg's bond orders are of ωB97M-V's orbitals in SMD, in intrinsic atomic orbitals that are built on the free atoms' Hartree–Fock orbitals. The frontier levels are that calculation's too, where the lowest empty one is often a diffuse state, and the dipole is about the centre of mass.", "tests": "Of 464 species that were searched again with twice the starts, 13 came out over 14 kJ/mol lower with outer waters, which is 2.5 powers of ten in a constant, and 13 as much higher. The largest fall was 25 kJ/mol. Of 925 searches of outer waters on ions that had several, 1 ended over 25 kJ/mol above their middle one, or the lower of two. Such a stray is left out, but wouldn't be noticed in a complex with a ligand, which nearly always has only one. In 189 reactions with no outer waters, ωB97M-V/def2-QZVPPD was 2.9 kJ/mol from the main method on average (4.2% of their free energies' mean size). In 189 reactions with no outer waters, ωB97M-V by Psi4 was 0.9 kJ/mol from the main method on average (1.3% of their free energies' mean size).", "runs": "The runs below include those on rival forms, whose warnings needn't apply to the forms that are used."}, "results": [{"model": "with 12 outer waters", "equation": "[TiF(H₂O)₅]³⁺ + F⁻ ⇌ [TiF₂(H₂O)₄]²⁺ + H₂O", "known_error": "Against 553 binding constants that were measured, or follow from measured constants, ωB97M-V's values with 12 outer waters were 2.5 powers of ten off on average (50% of their mean size), with a mean error of +1.8. The other methods' average misses were: PBE0-D3(BJ) 3.3, r²SCAN-D4 2.9, CCSD(T) 2.5 (on 131). Between like-charged cases that differ only in the ion or the ligand, the 2741 changes were off by 67% of their measured mean size, and 92% of the 1754 of a power of ten or more had the right sign. Within one oxidation state, the 2708 changes were off by 67% of their measured mean size, and 92% of the 1736 of a power of ten or more had the right sign. The check of ωB97M-V, whose marks were 2 powers of ten, 50% and 85%, was missed. For the 270 with a ligand that we class, like this one, as binding by one donor, the mean error was +0.3, with a standard deviation of 1.9. For the 51 with this case's charges, the mean error was +0.3, with a standard deviation of 2.1. For the 44 with this ligand, the mean error was +0.1, with a standard deviation of 1.5. Too few have this ion to give an error for those.", "scatter": "Independent searches of one solute's outer waters scatter by about 6 kJ/mol, which here is a standard deviation of about 1.5 in the value.", "log₁₀ K of binding": {"ωB97M-V": 10.8, "PBE0-D3(BJ)": 10.1, "r²SCAN-D4": 10.0, "CCSD(T)": 13.0}, "agreement": "The 4 methods agree in sign, and span 3.0, or 28% of ωB97M-V's value. They share the structures and the model of the water, whose errors aren't in that spread."}, {"model": "with no outer waters", "equation": "[TiF(H₂O)₅]³⁺ + F⁻ ⇌ [TiF₂(H₂O)₄]²⁺ + H₂O", "known_error": "Against 553 binding constants that were measured, or follow from measured constants, ωB97M-V's values with no outer waters were 9.3 powers of ten off on average (185% of their mean size), with a mean error of +9.3. The other methods' average misses were: PBE0-D3(BJ) 10.0, r²SCAN-D4 10.1, LC-ωPBE-D3(BJ) 10.4, CCSD(T) 9.1 (on 188). Between like-charged cases that differ only in the ion or the ligand, the 2741 changes were off by 121% of their measured mean size, and 93% of the 1754 of a power of ten or more had the right sign. Within one oxidation state, the 2708 changes were off by 120% of their measured mean size, and 93% of the 1736 of a power of ten or more had the right sign. The check of ωB97M-V, whose marks were 2 powers of ten, 50% and 85%, was missed. For the 270 with a ligand that we class, like this one, as binding by one donor, the mean error was +6.9, with a standard deviation of 5.1. For the 51 with this case's charges, the mean error was +10.5, with a standard deviation of 5.4. For the 44 with this ligand, the mean error was +14.4, with a standard deviation of 3.7. Too few have this ion to give an error for those.", "log₁₀ K of binding": {"ωB97M-V": 35.4, "PBE0-D3(BJ)": 35.5, "r²SCAN-D4": 36.8, "LC-ωPBE-D3(BJ)": 34.9, "CCSD(T)": 37.6}, "agreement": "The 5 methods agree in sign, and span 2.7, or 8% of ωB97M-V's value. They share the structures and the model of the water, whose errors aren't in that spread.", "in_another_continuum": {"ωB97M-V in C-PCM": 43.0}}], "free_energy's_parts_kJ_per_mol": {"ωB97M-V energy in a vacuum": -1540.8, "ωB97M-V SMD solvation": 1340.8, "B3LYP-D4 nuclear motion, with spin and symmetry": -1.9, "total with no outer waters": -202.0, "ωB97M-V change to the model with outer waters": 140.1, "total with 12 outer waters": -61.9}, "species": [{"species": "[TiF(H₂O)₅]³⁺", "spin": "singlet", "coordination_number": 6, "shape": "octahedral", "opposite_each_other": ["F and H₂O", "H₂O and H₂O", "H₂O and H₂O"], "bonds_to_the_centre": [{"donor": "F", "B3LYP-D4_lengths_Å": [1.748], "ωB97M-V_bond_orders": [1.02]}, {"donor": "H₂O", "B3LYP-D4_lengths_Å": [1.974, 1.976, 2.001, 2.002, 2.034], "ωB97M-V_bond_orders": [0.56, 0.56, 0.5, 0.5, 0.45]}], "ωB97M-V_charges_e": {"Ti": 1.73, "F": -0.35, "H₂O, on average": 0.33}, "most_positive_proton": {"on": "O", "ωB97M-V_charge_e": 0.48, "B3LYP-D4_bond_length_Å": 0.977}, "ωB97M-V_levels_eV": {"highest filled": -13.833, "lowest empty": -2.535}, "ωB97M-V_dipole_D": 10.88, "ωB97M-V_SMD_solvation_energy_kJ_per_mol": -2046.1, "CCSD_T1_diagnostic": 0.0222, "B3LYP-D4_zero_point_energy_kJ_per_mol": 330.6, "symmetry_number": 4, "searched": {"relaxations by the learned potential": 264, "constitutions ranked by DFT": 14, "forms that DFT began to relax": 6}, "other_forms": [{"form": "[TiF(H₂O)₆]³⁺", "spin": "singlet", "shape": "pentagonal bipyramidal", "donors": {"F": 1, "H₂O": 6}, "free_energy_above_it_with_no_outer_waters_kJ_per_mol": {"ωB97M-V": 8.9, "PBE0-D3(BJ)": 12.2, "r²SCAN-D4": 3.5, "LC-ωPBE-D3(BJ)": 15.5}}, {"form": "[TiF(H₂O)₇]³⁺", "spin": "singlet", "shape": "dodecahedral", "donors": {"F": 1, "H₂O": 7}, "free_energy_above_it_with_no_outer_waters_kJ_per_mol": {"ωB97M-V": 23.1, "PBE0-D3(BJ)": 31.2, "r²SCAN-D4": 12.9, "LC-ωPBE-D3(BJ)": 37.6}}], "forms_compared_with_outer_waters": {"about": "Each is from its own search, and as DFT left it. Their free energies are by ωB97M-V and the learned potential's vibrations, and are unsure by about 10 kJ/mol. ", "forms": [{"form": "[TiF(H₂O)₅]³⁺", "spin": "singlet", "shape": "octahedral", "donors": {"F": 1, "H₂O": 5}, "free_energy_kJ_per_mol": 0}, {"form": "[TiF(H₂O)₆]³⁺", "spin": "singlet", "shape": "capped trigonal prismatic", "donors": {"F": 1, "H₂O": 6}, "free_energy_kJ_per_mol": 41}, {"form": "[TiF(H₂O)₆]³⁺", "spin": "singlet", "shape": "pentagonal bipyramidal", "donors": {"F": 1, "H₂O": 6}, "free_energy_kJ_per_mol": 46}]}, "its_clusters_with_outer_waters": [{"hydrogen_bonds_given_to_the_outer_waters": 10, "hydrogen_bonds_taken_from_them": 0, "ωB97M-V_charge_on_them_e": 1.17, "B3LYP-D4_bonds_to_the_centre_Å": {"F": [1.793], "H₂O": [1.943, 1.968, 1.97, 2.014, 2.019]}, "ωB97M-V_chemical_potential_less_that_with_no_outer_waters_kJ_per_mol": -146.6}]}, {"species": "F⁻", "spin": "singlet", "ωB97M-V_most_negative_donor's_charge_e": -1.0, "ωB97M-V_levels_eV": {"highest filled": -10.196, "lowest empty": 3.901}, "ωB97M-V_dipole_D": 0.0, "ωB97M-V_SMD_solvation_energy_kJ_per_mol": -358.7, "CCSD_T1_diagnostic": 0.0207, "B3LYP-D4_zero_point_energy_kJ_per_mol": 0.0, "symmetry_number": 1, "its_clusters_with_outer_waters": [{"hydrogen_bonds_given_to_the_outer_waters": 0, "hydrogen_bonds_taken_from_them": 5, "ωB97M-V_charge_on_them_e": -0.36, "ωB97M-V_chemical_potential_less_that_with_no_outer_waters_kJ_per_mol": -73.5}, {"hydrogen_bonds_given_to_the_outer_waters": 0, "hydrogen_bonds_taken_from_them": 4, "ωB97M-V_charge_on_them_e": -0.35, "ωB97M-V_chemical_potential_less_that_with_no_outer_waters_kJ_per_mol": -68.4}, {"hydrogen_bonds_given_to_the_outer_waters": 0, "hydrogen_bonds_taken_from_them": 4, "ωB97M-V_charge_on_them_e": -0.33, "ωB97M-V_chemical_potential_less_that_with_no_outer_waters_kJ_per_mol": -70.5}]}, {"species": "[TiF₂(H₂O)₄]²⁺", "spin": "singlet", "coordination_number": 6, "shape": "octahedral", "opposite_each_other": ["F and H₂O", "F and H₂O", "H₂O and H₂O"], "bonds_to_the_centre": [{"donor": "F", "B3LYP-D4_lengths_Å": [1.761, 1.763], "ωB97M-V_bond_orders": [0.96, 0.94]}, {"donor": "H₂O", "B3LYP-D4_lengths_Å": [2.019, 2.019, 2.057, 2.087], "ωB97M-V_bond_orders": [0.47, 0.47, 0.42, 0.38]}], "ωB97M-V_charges_e": {"Ti": 1.7, "F, on average": -0.4, "H₂O, on average": 0.27}, "most_positive_proton": {"on": "O", "ωB97M-V_charge_e": 0.469, "B3LYP-D4_bond_length_Å": 0.976}, "ωB97M-V_levels_eV": {"highest filled": -13.414, "lowest empty": -1.724}, "ωB97M-V_dipole_D": 14.34, "ωB97M-V_SMD_solvation_energy_kJ_per_mol": -1033.2, "CCSD_T1_diagnostic": 0.023, "B3LYP-D4_zero_point_energy_kJ_per_mol": 273.3, "symmetry_number": 2, "searched": {"relaxations by the learned potential": 264, "constitutions ranked by DFT": 17, "forms that DFT began to relax": 6}, "other_forms": [{"form": "[TiF₂(H₂O)₅]²⁺", "spin": "singlet", "shape": "pentagonal bipyramidal", "donors": {"F": 2, "H₂O": 5}, "free_energy_above_it_with_no_outer_waters_kJ_per_mol": {"ωB97M-V": 24.7, "PBE0-D3(BJ)": 28.0, "r²SCAN-D4": 18.0, "LC-ωPBE-D3(BJ)": 32.6}}], "B3LYP-D4_harmonic_wavenumbers_cm⁻¹": "13 118 118 168 178 181 187 196 207 216 225 240 243 304 314 327 338 398 423 476 482 627 664 697 699 706 734 1570 1578 1585 1589 3680 3684 3708 3714 3759 3760 3784 3797", "B3LYP-D4_atoms_Å": "Ti 0.000 0.000 0.000; F 1.684 0.510 0.069; F -0.288 -0.432 1.685; O -0.626 1.910 0.193; O -0.151 0.388 -2.045; O -1.955 -0.584 -0.259; O 0.570 -1.844 -0.592; H 1.395 -2.013 -1.086; H -0.087 -2.515 -0.857; H -0.103 2.671 -0.123; H -1.572 2.139 0.125; H -2.536 -0.928 0.442; H -2.444 -0.580 -1.100; H -0.216 -0.343 -2.686; H -0.704 1.118 -2.376", "forms_compared_with_outer_waters": {"about": "Each is from its own search, and as DFT left it. Their free energies are by ωB97M-V and the learned potential's vibrations, and are unsure by about 10 kJ/mol. ", "forms": [{"form": "[TiF₂(H₂O)₄]²⁺", "spin": "singlet", "shape": "octahedral", "donors": {"F": 2, "H₂O": 4}, "free_energy_kJ_per_mol": 0}, {"form": "[TiF₂(H₂O)₅]²⁺", "spin": "singlet", "shape": "pentagonal bipyramidal", "donors": {"F": 2, "H₂O": 5}, "free_energy_kJ_per_mol": 5}]}, "its_clusters_with_outer_waters": [{"hydrogen_bonds_given_to_the_outer_waters": 8, "hydrogen_bonds_taken_from_them": 1, "ωB97M-V_charge_on_them_e": 0.84, "B3LYP-D4_bonds_to_the_centre_Å": {"F": [1.793, 1.794], "H₂O": [1.971, 1.993, 2.006, 2.134]}, "ωB97M-V_chemical_potential_less_that_with_no_outer_waters_kJ_per_mol": -86.4}], "the_first_cluster's_B3LYP-D4_atoms_Å": "Ti 0.000 0.000 0.000; F 1.226 1.244 0.413; F 0.159 -1.030 1.458; O -1.416 1.192 0.678; O -0.285 0.961 -1.883; O -1.458 -1.229 -0.626; O 1.360 -1.029 -1.030; H 2.196 -0.540 -1.358; H 1.094 -1.710 -1.729; H -1.396 2.205 0.504; H -2.388 0.893 0.656; H -1.354 -2.258 -0.680; H -2.144 -0.928 -1.271; H -0.389 0.338 -2.653; H -1.067 1.582 -1.967; O -2.430 2.526 -2.148; H -2.245 3.096 -1.361; H -2.395 3.111 -2.920; O 3.427 0.308 -1.803; H 3.027 1.171 -2.074; H 3.844 -0.049 -2.602; O -0.998 -0.728 -3.852; H -1.924 -0.646 -3.533; H -1.001 -0.432 -4.775; O -3.885 0.398 0.543; H -3.945 0.156 -0.402; H -4.518 1.124 0.661; O -1.451 3.676 0.102; H -0.545 4.025 -0.114; H -1.854 4.283 0.771; O -1.089 -3.720 -0.861; H -1.908 -4.180 -1.168; H -0.503 -3.644 -1.646; O 1.055 4.495 -0.532; H 1.092 5.370 -0.946; H 1.420 3.874 -1.206; O -3.407 -4.994 -1.605; H -4.187 -4.480 -1.339; H -3.502 -5.096 -2.565; O 1.940 2.565 -2.343; H 1.967 2.889 -3.257; H 1.122 2.018 -2.283; O -2.568 5.345 1.951; H -3.372 5.788 1.634; H -2.846 4.886 2.760; O -3.290 -0.125 -2.310; H -4.160 -0.323 -2.689; H -3.173 0.852 -2.341; O 0.548 -2.725 -2.849; H 1.201 -3.084 -3.468; H -0.026 -2.109 -3.366"}], "run_times": ["a search by a learned potential (OrbMol-v2, with a cheap continuum), with single points by B3LYP-D4 in C-PCM water in PySCF, 3 runs (3 to 23 atoms): 18 to 284 s each on 8 vCPUs (AMD EPYC).", "relaxation of the likeliest forms by B3LYP-D4 in C-PCM water, in PySCF, 3 runs (20 to 23 atoms): 166 to 627 s each on 8 vCPUs (AMD EPYC, Intel Xeon).", "a search by a learned potential (OrbMol-v2, with a cheap continuum), with single points and forces by B3LYP-D4 in C-PCM water in PySCF, 2 runs (21 to 23 atoms): 226 to 238 s each on 8 vCPUs (AMD EPYC, Intel Xeon).", "relaxation of the likeliest forms by B3LYP-D4 in C-PCM water, in PySCF (3 atoms): 17 s on 4 vCPUs (AMD EPYC).", "vibrations by B3LYP-D4 in C-PCM water, in PySCF (3 atoms): 5 s on 4 vCPUs (AMD EPYC).", "def2-TZVPD single points in PySCF, in four functionals in SMD water, and in ωB97M-V also in C-PCM and a vacuum, 11 runs (1 to 23 atoms): 8 to 889 s each on 4 vCPUs (AMD EPYC).", "vibrations by B3LYP-D4 in C-PCM water, in PySCF, 6 runs (15 to 23 atoms): 187 to 501 s each on 16 vCPUs (AMD EPYC, Intel Xeon).", "a search of outer waters by a learned potential (OrbMol-v2, with a cheap continuum), 8 runs (37 to 59 atoms): 409 to 1,511 s each on 32 vCPUs (AMD EPYC, Intel Xeon).", "relaxation with outer waters by B3LYP-D4 in C-PCM water, in PySCF, 14 runs (37 to 59 atoms): 219 to 2,685 s each on 16 vCPUs (AMD EPYC, Intel Xeon).", "a search of outer waters by a learned potential (OrbMol-v2, with a cheap continuum), with a closed-shell stand-in for the centre, 6 runs (51 to 59 atoms): 844 to 2,035 s each on 32 vCPUs (AMD EPYC, Intel Xeon).", "def2-TZVPD single points in PySCF, in three functionals in SMD water, 4 runs (51 to 56 atoms): 1,135 to 1,401 s each on 16 vCPUs (AMD EPYC).", "def2-TZVPD single points in PySCF, in three functionals in SMD water (59 atoms): 1,146 s on 32 vCPUs (Intel Xeon).", "vibrations with outer waters by B3LYP-D4 in C-PCM water, in PySCF, 7 runs (37 to 53 atoms): 590 to 2,832 s each on 32 vCPUs (AMD EPYC, Intel Xeon).", "single point by B3LYP-D4 in C-PCM water, in PySCF (1 atoms): 10 s on 4 vCPUs (AMD EPYC).", "def2-TZVPD single points in PySCF, in three functionals in SMD water, 3 runs (37 atoms): 510 to 528 s each on 8 vCPUs (AMD EPYC).", "a search for forms with more bound waters by a learned potential (OrbMol-v2, with a cheap continuum), with single points by B3LYP-D4 in C-PCM water in PySCF (18 atoms): 46 s on 8 vCPUs (AMD EPYC)."]}